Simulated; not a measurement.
{"formula": "BaNiIn", "space_group": "C2/m", "property": "surface energy and work function", "of": {"face": "(2 0 -1)", "termination": "Ba, with In at 1.49 Å beneath it as cut"}, "method": {"name": "r²SCAN on a slab", "program": "dft", "known_error": "In our r²SCAN tests, work functions were 0.2 eV too low on average and up to 0.7 (37 faces of 16 crystals), and five elements' mean surface energies within 21% of measurement; compounds' are untested."}, "notes": ["The slab has no spin, so any moment that Ni would take up at the face is left out.", "The surface stress is rough: in our test on one face of a metal, it went from 0.8 to 1.9 N/m with the mesh and the thickness.", "The cut breaks 17.0 Ba–In (3.67 to 3.82 Å) and 17.0 Ba–Ni (2.99 to 3.48 Å) bonds per nm², for the two new faces together.", "The slab is bare and stoichiometric. A learned potential (PET-OMat) chose its cut and starting positions, from which r²SCAN relaxed it. A reconstruction may have been missed, and no other thickness was tried."], "structure": {"cell": {"a": 13.1, "b": 4.31, "c": 6.036, "beta": 99.18}, "sites": [["Ba", "4i", 0.1168, 0, 0.317], ["Ni", "4i", 0.2168, 0, 0.9052], ["In", "4i", 0.3914, 0, 0.1776]], "relaxed_in": "r²SCAN", "starting_structure": "a calculated one from the Alexandria database", "slab": {"atoms": 18, "thickness_A": 14.3, "surface_cell": {"a": 4.31, "b": 8.45, "gamma": 75.2}}}, "values": {"surface_energy_J_per_m2": 0.77, "work_function_eV": 2.07, "tensile_surface_stress_averaged_over_directions_N_per_m": 1.1, "outer_atoms_move_out_from_slab_middle_A": {"Ba": -0.27}}, "ground_state": {"method": "r²SCAN", "program": "dft", "energy_above_hull_meV_per_atom": 70, "magnetic_order": "none"}, "notes_on_the_results": {"notes": ["Another cut of this face gives 0.74 J/m²."]}, "run_times": {"this_property": ["The learned potential PET-OMat, first guess at the structure, which DFT may not use (6 atoms): 6 s on 4 vCPUs (AMD EPYC).", "The learned potential PET-OMat, screening and relaxations of candidate slabs, 3 runs (at most 112 atoms): from 26 s (1 face) to 77 s (14 faces) on 16 vCPUs, summing to 2.3 min.", "r²SCAN relaxation in a fixed cell, 4 runs (cell with vacuum): from 16 s (12 atoms, 54 k-points, 4 steps) to 48 s (18 atoms, 45 k-points, 5 steps) on 16 vCPUs, summing to 2.1 min.", "r²SCAN single point, 7 runs: from 24 s (12 atoms, 117 k-points, cell with vacuum) to 51 s (18 atoms, 91 k-points, cell with vacuum) on 16 vCPUs (Intel Xeon), summing to 4.5 min.", "Together these used 2.4 vCPU-hours.", "These runs were for 4 cuts of its faces together."]}}